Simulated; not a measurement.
{"formula": "ZnMnSnF6", "space_group": "P-31c", "property": "surface energy and band edges", "of": {"face": "(1 0 -1 0)", "termination": "Zn (out of ZnMn), with half a plane of F at 0.09 Å, half a plane of F at 1.43 Å, Mn (out of ZnMn) at 1.58 Å and Sn2F4 at 3.15 Å beneath it as cut"}, "method": {"name": "r²SCAN+U (U = 1.7 eV on Mn) on a slab, with HSE06 for the band edges that are marked so", "program": "dft", "known_error": "Magnets with a gap are untested, and on ten faces of other crystals ionisation energies were on average 0.8 eV too low in r²SCAN and 0.4 eV off in HSE06, and up to 1.7 and 1.1 too low. No slab in those tests had a U."}, "notes": ["The slab was started in the crystal's magnetic order, and no other was tried at the face.", "The moments are sizes, for each element's outermost atoms, however deep those lie. Each is within a sphere whose radius is about 0.4 of its atom's shortest bond, so a change in that bond at the face changes the value by that alone.", "The cut isn't flat, but goes round some atoms.", "The cut breaks 7.2 Sn–F (2.42 Å) and 7.2 Zn–F (2.04 Å) bonds per nm², for the two new faces together.", "With a U, the d or f electrons at a face may have several states, and no other was sought.", "The slab is bare and stoichiometric. A learned potential (PET-OMat) chose its cut and starting positions, from which r²SCAN+U relaxed it, with its middle held. A reconstruction may have been missed.", "The values leave out spin–orbit coupling.", "The remaining notes are on the crystal's structure and ground state.", "In our tests on five chlorides and bromides, the gap in r²SCAN with a U was up to 1.5 eV too narrow. We have tested no fluoride, whose gap may be several eV too narrow.", "r²SCAN+U can choose the wrong magnetic order, or give one to a crystal that really has none."], "caution": "Some of these results are doubtful; see the notes after them.", "values": {"surface_energy_J_per_m2": 0.3, "ionisation_energy_eV": 6.2, "electron_affinity_eV": 3.08, "ionisation_energy_hse06_eV": 6.76, "electron_affinity_hse06_eV": 2.66, "gap_at_face_eV": 3.12, "tensile_surface_stress_averaged_over_directions_N_per_m": -0.1, "outer_atoms_move_out_from_slab_middle_A": {"Zn": -0.44}, "moment_within_spheres_of_topmost_atoms_μB": {"Mn": 4.25}, "their_moment_within_spheres_in_the_crystal_μB": {"Mn": 4.27}}, "structure": {"cell": {"a": 5.462, "c": 10.104}, "sites": [["Zn", "2c", "1/3", "2/3", 0.25], ["Mn", "2d", "2/3", "1/3", 0.25], ["Sn", "2b", 0, 0, 0], ["F", "12i", 0.0118, 0.3645, 0.1401]], "relaxed_in": "r²SCAN+U (U = 1.7 eV on Mn)", "starting_structure": "a calculated one from the Alexandria database", "slab": {"atoms": 90, "thickness_A": 23.7, "surface_cell": {"a": 5.46, "b": 10.1, "gamma": 90.0}}}, "ground_state": {"method": "r²SCAN+U", "program": "dft", "energy_above_hull_meV_per_atom": 60, "magnetic_order": "ferromagnetic", "kind_of_order_is_decided_in_this_method": false}, "notes_on_the_results": {"notes": ["The surface stress isn't converged with thickness: a thinner slab gives 0.1 N/m.", "The remaining notes are on the crystal's structure and ground state.", "The magnetic order is undecided, since the lowest states are too close to rank with confidence.", "The gap depends on the order: in r²SCAN+U and on the same k-points, another state, with opposed spins and no net moment, has a gap that is 0.27 eV wider."]}, "run_times": {"this_property": ["The learned potential PET-OMat, first guess at the structure, which DFT may not use (18 atoms): 8 s on 4 vCPUs (AMD EPYC).", "The learned potential PET-OMat, screening and relaxations of candidate slabs, 4 runs: from 75 s (at most 96 atoms, 1 face) to 6.6 min (at most 96 atoms, 12 faces) on 16 vCPUs, summing to 13 min.", "r²SCAN+U relaxation in a fixed cell, 6 runs (6 k-points, spin-polarised, cell with vacuum): from 45 s (54 atoms, 7 steps) to 2.4 min (72 atoms, 16 steps) on 16 vCPUs (AMD EPYC), summing to 11 min.", "r²SCAN+U single point, 9 runs (spin-polarised): from 18 s (36 atoms, 36 k-points) to 1.8 min (90 atoms, 8 k-points, cell with vacuum) on 16 vCPUs (AMD EPYC), summing to 6.6 min.", "r²SCAN+U single point, 2 runs (18 atoms, spin-polarised): 29 s (48 k-points) and 31 s (56 k-points) on 4 vCPUs (AMD EPYC).", "r²SCAN+U single point with band energies, 2 runs (90 atoms, 8 k-points, bands at 22 k-points, spin-polarised, cell with vacuum): 2.2 to 3.2 min each on 16 vCPUs (AMD EPYC).", "r²SCAN+U single point with band energies (18 atoms, 32 k-points, bands at 1 k-point, spin-polarised): 8 s on 4 vCPUs (AMD EPYC).", "HSE06 single point with band energies (18 atoms, 32 k-points, bands at 1 k-point, spin-polarised): 56 s on 16 vCPUs (AMD EPYC).", "HSE06 single point, 2 runs (54 atoms, spin-polarised, cell with vacuum): 2.6 min (3 k-points) and 4.4 min (6 k-points) on 16 vCPUs (AMD EPYC).", "Together these used 12 vCPU-hours.", "These runs were for 4 cuts of its faces together."]}}